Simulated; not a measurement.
{"formula": "Pd3Si", "space_group": "I-4", "property": "Bader charges", "method": {"name": "r²SCAN, with Bader's analysis of the density", "program": "our DFT code", "known_error": "In our tests on over 100 crystals, our DFT code's and VASP's mean charges of an element differed by 0.01 e in the median, and by about 0.3 e at most, in perchlorates, where our DFT code's match a calculation with all the electrons."}, "notes": ["A Bader charge is not an oxidation state: in a salt it's usually smaller, and in an alloy it also counts how the atoms share the space.", "Our own script averages the atoms' charges, and gives any maximum of the density on a bond between two like atoms of a non-metal or metalloid to those atoms.", "Electrons between the atoms, as in an electride, count as an atom's unless the density has a maximum there."], "caution": "The crystal's structure or ground state is in some doubt; see the notes after the results.", "structure": {"cell": {"a": 9.803, "c": 4.764}, "sites": [["Pd", "8g", 0.0284, 0.1353, 0.2283], ["Pd", "8g", 0.0799, 0.6104, 0.0028], ["Pd", "8g", 0.1752, 0.7216, 0.502], ["Si", "8g", 0.0411, 0.2145, 0.7334]], "relaxed_in": "r²SCAN", "starting_structure": "a calculated one from the Alexandria database"}, "values": {"mean_charges_e": {"Pd": -0.29, "Si": 0.88}, "mean_basin_volumes_Å3": {"Pd": 15.7, "Si": 10.0}}, "ground_state": {"method": "r²SCAN", "program": "our DFT code", "energy_above_hull_meV_per_atom": 27, "magnetic_order": "none"}, "notes_on_the_results": {"notes": ["The remaining notes are on the crystal's structure and ground state.", "The crystal lies 27 meV per atom above another structure of this formula, one from the Materials Project in space group Pnma."]}, "run_times": {"this_property": ["Our DFT code, r²SCAN single point with Bader charges (16 atoms, 375 k-points): 31 s on 16 vCPUs (AMD EPYC)."]}}